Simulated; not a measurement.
{"formula": "Ti3NiZn2", "space_group": "P4/mmm", "property": "relaxed structure and formation energy", "method": {"name": "r²SCAN", "program": "dft", "known_error": "On magnetic metals in our tests, it missed measured formation enthalpies by 0.08 eV per atom and volumes by 2% on average. Its competing phases and elements may have used any of our builds. Put on one zero, their energies agreed within 0.13 meV per atom in nine of ten, but about one magnetic run in fifty ended in another state."}, "notes": ["A learned potential took the relaxation's first steps, and DFT finished it. No distortion of lower symmetry was looked for, except any that an order of spins or orbitals brings, so the crystal may be unstable against one.", "The hull is built from a list of measured and predicted phases of these elements, in the same method. Most of those were relaxed by a learned potential and then loosely by DFT, which in a few left the potential's cell as it was.", "In our tests the cohesive energies of 22 transition metals missed by 0.4 eV per atom on average, and a compound carries its elements' errors in proportion.", "The states at the Fermi level are averaged over about 0.1 eV.", "A label such as Ti1 counts that element's sites, in the structure's order.", "The formation energy is relative to ω-Ti (lower in r²SCAN than its usual form), ferromagnetic fcc Ni and hcp Zn.", "r²SCAN can give a metal moments that are too large, or that the real one lacks, and can choose the wrong order."], "structure": {"cell": {"a": 3.063, "c": 9.457}, "sites": [["Ti", "1a", 0, 0, 0], ["Ti", "2g", 0, 0, 0.3482], ["Ni", "1d", 0.5, 0.5, 0.5], ["Zn", "2h", 0.5, 0.5, 0.1746]], "relaxed_in": "r²SCAN", "before_relaxation": {"source": "a calculated one from the Alexandria database", "space_group": "P4/mmm", "cell": {"a": 3.093, "c": 9.373}, "sites": [["Ti", "1a", 0, 0, 0], ["Ti", "2g", 0, 0, 0.3462], ["Ni", "1d", 0.5, 0.5, 0.5], ["Zn", "2h", 0.5, 0.5, 0.1726]]}}, "values": {"formation_energy_eV_per_atom": -0.269, "energy_above_hull_meV_per_atom": 40, "cohesive_energy_eV_per_atom": 3.88, "band_gap_eV": 0.0, "states_at_fermi_level_per_eV_per_atom": 0.43, "unenhanced_sommerfeld_coefficient_mJ_per_K2_per_mol_of_atoms": 1.02, "density_g_per_cm3": 6.23, "volume_Å3_per_atom": 14.79, "magnetic_order": "ferrimagnetic", "kind_of_order_is_decided_in_this_method": true, "net_moment_μB_per_formula_unit": 1.44, "dimensions_of_bonding": 3, "is_polar": false, "nearest_neighbours_Å": {"Ti–Ni": 2.6, "Ti–Zn": 2.72}, "neighbours": {"Ti1": "8 Zn at 2.72 Å and 6 Ti (4 at 3.06 and 2 at 3.29 Å)", "Ti2": "4 Ni at 2.60 Å, 4 Zn at 2.72 Å and 6 Ti (1 at 2.87, 4 at 3.06 and 1 at 3.29 Å)", "Ni": "8 Ti at 2.60 Å, 4 Ni at 3.06 Å and 2 Zn at 3.08 Å", "Zn": "8 Ti at 2.72 Å, 4 Zn at 3.06 Å and 1 Ni at 3.08 Å"}, "lowest_mixture_of_other_formulas": [{"formula": "TiZn", "space_group": "P4/mmm", "share_of_atoms": 0.667, "formation_energy_eV_per_atom": -0.263, "structure_is_by_analogy": true}, {"formula": "TiNi", "space_group": "Cmcm", "share_of_atoms": 0.333, "formation_energy_eV_per_atom": -0.4, "structure_is_from": "the Materials Project"}], "energy_above_that_mixture_meV_per_atom": 40}, "notes_on_the_results": {"notes": ["Another structure of this formula, one from OQMD in space group P4mm, lies 4 meV per atom above the crystal, which counts as a tie, and has nearly the same volume."]}, "run_times": {"relaxation_and_ground_state": ["The learned potential PET-OMat, first guess at the structure, which DFT may not use (6 atoms): 10 s on 4 vCPUs (Intel Xeon).", "r²SCAN single point (6 atoms, 128 k-points, spin-polarised): 24 s on 4 vCPUs (Intel Xeon).", "r²SCAN relaxation, 7 runs (spin-polarised): from 5 s (6 atoms, 432 k-points, 5 steps) to 35 s (12 atoms, 200 k-points, 5 steps) on 16 vCPUs, summing to 2.0 min.", "r²SCAN single point, 18 runs: from 7 s (6 atoms, 384 k-points, light settings) to 44 s (12 atoms, 192 k-points, spin-polarised, light settings) on 4 vCPUs (Intel Xeon), summing to 6.9 min.", "r²SCAN single point, 2 runs (12 atoms, 200 k-points, spin-polarised, light settings): 6 to 7 s each on 16 vCPUs (AMD EPYC).", "r²SCAN single point with band energies (6 atoms, 1,024 k-points, bands at 234 k-points, spin-polarised): 19 s on 16 vCPUs (Intel Xeon).", "Together these used 71 vCPU-minutes."]}}